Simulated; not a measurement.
{"formula": "C30H35N3O4", "space_group": "P1", "property": "Bader charges", "method": {"name": "r²SCAN+rVV10, with Bader's analysis of the density", "program": "our DFT code", "known_error": "In our tests on over 100 crystals, our DFT code's and VASP's mean charges of an element differed by 0.01 e in the median, and by about 0.3 e at most, in perchlorates, where our DFT code's match a calculation with all the electrons."}, "notes": ["Sites are numbered by element in the order of the structure's list, and are given only where an element's atoms differ by 0.05 e or more.", "A Bader charge is not an oxidation state: in a salt it's usually smaller, and in an alloy it also counts how the atoms share the space.", "Our own script averages the atoms' charges, and gives any maximum of the density on a bond between two like atoms of a non-metal or metalloid to those atoms.", "The remaining notes are on the crystal's structure and ground state.", "In a crystal of molecules, the gap in r²SCAN+rVV10 was typically 35 to 45% narrower than by G₀W₀ in our tests."], "structure": {"cell": {"a": 7.16, "b": 9.387, "c": 9.357, "alpha": 103.71, "beta": 93.49, "gamma": 94.05}, "sites": [["C", "1a", 0, 0, 0], ["C", "1a", 0.003, 0.1302, 0.9297], ["C", "1a", 0.0949, 0.4909, 0.6982], ["C", "1a", 0.1347, 0.4552, 0.9485], ["C", "1a", 0.1551, 0.3647, 0.1861], ["C", "1a", 0.1756, 0.6198, 0.0333], ["C", "1a", 0.2225, 0.3477, 0.0317], ["C", "1a", 0.2784, 0.3019, 0.2852], ["C", "1a", 0.3663, 0.6565, 0.1175], ["C", "1a", 0.4001, 0.4476, 0.7942], ["C", "1a", 0.3952, 0.8587, 0.7145], ["C", "1a", 0.4344, 0.384, 0.0406], ["C", "1a", 0.441, 0.795, 0.201], ["C", "1a", 0.4598, 0.2795, 0.269], ["C", "1a", 0.4606, 0.7516, 0.6039], ["C", "1a", 0.4764, 0.5423, 0.1199], ["C", "1a", 0.5021, 0.3576, 0.8843], ["C", "1a", 0.5062, 0.9178, 0.8458], ["C", "1a", 0.5558, 0.3127, 0.1403], ["C", "1a", 0.5727, 0.2238, 0.3751], ["C", "1a", 0.6185, 0.8132, 0.2774], ["C", "1a", 0.6411, 0.1289, 0.5583], ["C", "1a", 0.638, 0.7043, 0.6249], ["C", "1a", 0.6467, 0.5569, 0.2007], ["C", "1a", 0.6849, 0.8721, 0.8678], ["C", "1a", 0.7274, 0.6948, 0.2774], ["C", "1a", 0.7488, 0.7649, 0.7552], ["C", "1a", 0.7657, 0.2265, 0.3924], ["C", "1a", 0.8036, 0.9303, 0.0109], ["C", "1a", 0.9864, 0.8439, 0.4199], ["H", "1a", -0.0181, 0.4302, 0.9368], ["H", "1a", 0.0114, 0.3143, 0.176], ["H", "1a", 0.086, 0.9184, 0.9383], ["H", "1a", 0.0706, 0.0375, 0.1114], ["H", "1a", 0.0666, 0.6483, 0.1099], ["H", "1a", 0.1303, 0.8295, 0.4539], ["H", "1a", 0.129, 0.4441, 0.5853], ["H", "1a", 0.132, 0.6103, 0.7215], ["H", "1a", 0.1422, 0.4809, 0.238], ["H", "1a", 0.1764, 0.2274, 0.6918], ["H", "1a", 0.1595, 0.6883, 0.9543], ["H", "1a", 0.2173, 0.2755, 0.3804], ["H", "1a", 0.2732, 0.1421, 0.5538], ["H", "1a", 0.2593, 0.8997, 0.6988], ["H", "1a", 0.3629, 0.8912, 0.2079], ["H", "1a", 0.3758, 0.7048, 0.5011], ["H", "1a", 0.433, 0.4152, 0.6788], ["H", "1a", 0.4462, 0.5656, 0.8342], ["H", "1a", 0.4518, 1, 0.9317], ["H", "1a", 0.4769, 0.2404, 0.8308], ["H", "1a", 0.618, 0.2161, 0.079], ["H", "1a", 0.631, 0.0747, 0.6477], ["H", "1a", 0.6534, 0.3886, 0.892], ["H", "1a", 0.6723, 0.9224, 0.3388], ["H", "1a", 0.6898, 0.6201, 0.5397], ["H", "1a", 0.7275, 1.009, 0.0864], ["H", "1a", 0.8191, 0.8391, 0.0639], ["H", "1a", 0.8742, 0.2708, 0.3367], ["H", "1a", 0.8869, 0.7279, 0.7708], ["H", "1a", 0.942, 0.1516, 0.547], ["H", "1a", 0.9125, 0.89, 0.5166], ["H", "1a", 0.9033, 0.2078, -0.0218], ["H", "1a", 0.9622, 0.0938, 0.811], ["H", "1a", 0.9437, 0.4701, 0.7037], ["H", "1a", 0.9877, 0.9189, 0.3463], ["O", "1a", 0.1594, 0.1387, 0.6085], ["O", "1a", 0.1896, 0.1988, 0.9477], ["O", "1a", 0.7174, 0.4245, 0.1959], ["O", "1a", 0.9024, 0.7016, 0.3455], ["N", "1a", 0.1963, 0.4202, 0.7976], ["N", "1a", 0.4968, 0.1617, 0.481], ["N", "1a", 0.8061, 0.1666, 0.5089]], "relaxed_in": "r²SCAN+rVV10", "starting_structure": "a measured one from the Crystallography Open Database"}, "values": {"mean_charges_e": {"C": 0.18, "H": 0.08, "O": -1.16, "N": -1.25}, "charges_of_unlike_sites_e": {"C1": 0.03, "C2": 0.5, "C3": 0.34, "C4": 0.35, "C5": 0.01, "C6": -0.01, "C7": 0.54, "C8": -0.05, "C9": 0.0, "C10": 0.33, "C11": -0.06, "C12": 0.05, "C13": -0.02, "C14": -0.01, "C15": -0.04, "C16": -0.04, "C17": 0.01, "C18": -0.06, "C19": 0.41, "C20": 0.44, "C21": -0.03, "C22": 1.07, "C23": -0.04, "C24": 0.48, "C25": -0.03, "C26": 0.55, "C27": -0.06, "C28": 0.38, "C29": 0.02, "C30": 0.47, "H1": 0.01, "H2": 0.03, "H3": 0.0, "H4": 0.01, "H5": 0.04, "H6": 0.05, "H7": 0.02, "H8": 0.0, "H9": 0.05, "H10": 0.61, "H11": 0.02, "H12": 0.04, "H13": 0.62, "H14": 0.06, "H15": 0.04, "H16": 0.04, "H17": 0.03, "H18": 0.02, "H19": 0.05, "H20": 0.03, "H21": 0.04, "H22": 0.11, "H23": 0.0, "H24": 0.06, "H25": 0.06, "H26": 0.0, "H27": 0.03, "H28": 0.1, "H29": 0.03, "H30": 0.55, "H31": 0.04, "H32": 0.0, "H33": 0.03, "H34": 0.02, "H35": 0.03, "O1": -1.27, "O2": -1.12, "O3": -1.09, "O4": -1.16, "N1": -1.09, "N2": -1.28, "N3": -1.39}, "mean_basin_volumes_Å3": {"C": 9.2, "H": 6.3, "O": 14.6, "N": 13.0}}, "ground_state": {"method": "r²SCAN+rVV10", "program": "our DFT code", "energy_above_hull_meV_per_atom": 176, "magnetic_order": "none"}, "notes_on_the_results": {"notes": ["The basins leave out 2% of the cell, where the density is under 0.001 electrons per bohr³.", "The remaining notes are on the crystal's structure and ground state.", "Its volume ends 6% smaller than in the measured structure from which it began. The calculation leaves out thermal and zero-point expansion."]}, "run_times": {"this_property": ["Our DFT code, r²SCAN+rVV10 single point with Bader charges (72 atoms, 72 k-points): 52 s on 16 vCPUs (AMD EPYC)."]}}